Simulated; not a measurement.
{"formula": "CuMoO4", "space_group": "P-1", "property": "relaxed structure and formation energy", "method": {"name": "r²SCAN", "program": "dft", "known_error": "On oxides and halides in our tests, it missed measured formation enthalpies by 0.07 eV per atom and volumes by 1% on average. Its competing phases and elements may have used one too. Put on one zero, their energies agreed within 0.13 meV per atom in nine of ten, but about one magnetic run in fifty ended in another state."}, "notes": ["A learned potential took the relaxation's first steps, and DFT finished it. No distortion of lower symmetry was looked for, except any that an order of spins or orbitals brings, so the crystal may be unstable against one.", "The hull is built from a list of measured and predicted phases of these elements, in the same method. Most of those were relaxed by a learned potential and then loosely by DFT, which in a few left the potential's cell as it was.", "In our tests the cohesive energies of 22 transition metals missed by 0.4 eV per atom on average, and a compound carries its elements' errors in proportion.", "A label such as O1 counts that element's sites, in the structure's order.", "The formation energy is relative to fcc Cu, bcc Mo and O₂ molecules.", "A non-collinear magnetic order, of which none was calculated, may be lower.", "Its gap is called direct or indirect in the zone of the magnetic cell, which is twice as large as the crystal's primitive cell and folds its bands.", "r²SCAN can choose the wrong magnetic order, or give one to a crystal that really has none."], "caution": "Some of these results are doubtful; see the notes after them.", "values": {"formation_energy_eV_per_atom": -1.65, "energy_above_hull_meV_per_atom": 0, "cohesive_energy_eV_per_atom": 5.13, "band_gap_eV": 1.24, "gap_is_direct": false, "least_direct_gap_eV": 1.32, "density_g_per_cm3": 5.56, "volume_Å3_per_atom": 11.13, "magnetic_order": "antiferromagnetic", "kind_of_order_is_decided_in_this_method": true, "net_moment_μB_per_formula_unit": 0.0, "dimensions_of_bonding": 3, "is_polar": false, "nearest_neighbours_Å": {"Mo–O": 1.76, "Cu–O": 1.93}, "neighbours": {"Cu": "6 O (4 at 1.93 to 1.97 and 2 at 2.45 Å) [CuO₆ octahedron, uneven bonds, angles 81 to 100°]", "Mo": "6 O (5 at 1.76 to 2.05 and 1 at 2.32 Å) [MoO₆ octahedron, uneven bonds, angles 73 to 104°]", "O1": "1 Mo at 1.86 Å and 2 Cu at 1.96 and 1.97 Å", "O2": "1 Mo at 1.76 Å and 2 Cu at 1.93 and 2.45 Å", "O3": "2 Mo at 1.76 and 2.32 Å and 1 Cu at 2.45 Å", "O4": "1 Cu at 1.93 Å and 2 Mo at 1.99 and 2.05 Å"}, "shortest_distances_of_other_pairs_Å": {"Cu–Cu": 2.97, "Mo–Mo": 3.23, "Cu–Mo": 3.45}, "lowest_mixture_of_other_formulas": [{"formula": "Cu3Mo2O9", "space_group": "P-1", "share_of_atoms": 0.778, "formation_energy_eV_per_atom": -1.522, "structure_is_from": "the Materials Project"}, {"formula": "MoO3", "space_group": "P2_1/c", "share_of_atoms": 0.222, "formation_energy_eV_per_atom": -2.069, "structure_is_from": "the Materials Project"}], "energy_above_that_mixture_meV_per_atom": -7}, "measured": ["Measured at an unlisted temperature: a = 4.737 Å, b = 4.872 Å, c = 5.864 Å, α = 88.97°, β = 80.98° and γ = 87.45° (Zhurnal Neorganicheskoi Khimii 36, 1642, 1991; COD 1535336). The relaxed volume is the same. In the measured cell, the relaxed fractional coordinates put every atom within 0.03 Å of its measured place.", "Measured: formation enthalpy -225 kcal/mol (298 K).", "Measured: volume 11.13 Å³/atom (diffraction)."], "structure": {"cell": {"a": 4.743, "b": 4.859, "c": 5.881, "alpha": 88.54, "beta": 80.58, "gamma": 86.97}, "sites": [["Cu", "2i", 0.011, 0.2476, 0.3464], ["Mo", "2i", 0.464, 0.2565, 0.8247], ["O", "2i", 0.2337, 0.9028, 0.3796], ["O", "2i", 0.2482, 0.4317, 0.6466], ["O", "2i", 0.2807, 0.9543, 0.9084], ["O", "2i", 0.2885, 0.4261, 0.1225]], "relaxed_in": "r²SCAN", "before_relaxation": {"source": "a measured one from the Crystallography Open Database", "space_group": "P-1", "cell": {"a": 4.737, "b": 4.872, "c": 5.864, "alpha": 88.97, "beta": 80.98, "gamma": 87.45}, "sites": [["Cu", "2i", 0.0104, 0.244, 0.3444], ["Mo", "2i", 0.464, 0.2565, 0.8249], ["O", "2i", 0.2348, 0.8991, 0.3788], ["O", "2i", 0.2504, 0.4282, 0.6465], ["O", "2i", 0.2798, 0.953, 0.9055], ["O", "2i", 0.2872, 0.4262, 0.1217]]}}, "notes_on_the_results": {"notes": ["Through its 6 O, Cu shares edges with 2 Cu, and corners with 8 Mo. Through its 6 O, Mo shares edges with 2 Mo, and corners with 8 Cu.", "The MoO₃ in the mixture lies 28 meV per atom below a measured form, which is in space group Pnma (COD 9014987).", "Another structure of this formula, one from the Materials Project in space group P2_1/c, lies 5 meV per atom above the crystal, which counts as a tie, and its volume is about 17% larger.", "The relaxed crystal is itself among the listed phases, one from the Materials Project, and the Materials Project or the COD lists a sample in its space group.", "Without a U, the gap in r²SCAN of a compound with moments on an open d shell can be several times too narrow."]}, "run_times": {"relaxation_and_ground_state": ["r²SCAN single point, 6 runs: from 11 s (12 atoms, 72 k-points, spin-polarised) to 52 s (24 atoms, 160 k-points, spin-polarised) on 4 vCPUs, summing to 3.2 min.", "r²SCAN single point, 21 runs (spin-polarised, light settings): from 5 s (12 atoms, 180 k-points) to 31 s (48 atoms, 45 k-points) on 16 vCPUs (AMD EPYC), summing to 3.9 min.", "r²SCAN relaxation, 2 runs (spin-polarised, 7 steps): 27 s (24 atoms, 36 k-points) and 54 s (12 atoms, 144 k-points) on 4 vCPUs.", "r²SCAN single point with band energies, 2 runs (24 atoms, 160 k-points, spin-polarised): 24 s (bands at 31 k-points) and 51 s (bands at 154 k-points) on 16 vCPUs (AMD EPYC).", "Together these used 1.7 vCPU-hours."]}}